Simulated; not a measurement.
{"series": "Ce on Ga's site in different crystals, at a charge of +1, as a scatterer of heat", "what_changes": "the host, in order of its own conductivity", "about": "These values are gathered from the members' own records, and the series may have further members that aren't given here. A pair of members is compared in the methods that have both. The methods disagree on it if two put it in opposite orders, each by more than any stated margin, and it's otherwise too close to tell if one is within that margin. Signs are counted likewise. A percentage is null where the mean size is within the margin. Agreement between methods doesn't show that they're right.", "quantities": [{"quantity": "the thermal resistivity that 1e20 defects per cm³ add at 300 K, in m K/kW", "methods_and_checks": ["Each value is from VASP's force constants in that method, our T-matrix for one defect, and phono3py's Boltzmann equation, with our own sum over the three lowest branches. HSE06 and PBEsol take part of their force constants from r²SCAN, so the three aren't independent. Scattering by free carriers is left out, and for dopants that give them the measured added resistivity is typically four times r²SCAN's. For other impurities r²SCAN's is typically off by a factor of 1.6, either way. Both missed our pass mark of 1.5. Defects nearly always lower the conductivity, so the tally of signs says little here."], "members": [{"member": "β-Ga2O3", "note": "It's at 4i (0.3412, 0, 0.1853).", "r²SCAN": 21.8, "HSE06": 21.1, "PBEsol": 23.1}, {"member": "ordered InGaZnO4", "r²SCAN": 10.5, "HSE06": 9.37, "PBEsol": 10.1}, {"member": "GaN", "r²SCAN": 7.32, "HSE06": 6.81, "PBEsol": 7.7}], "agreement": {"all methods": {"on_each_member's_sign": {"agree": 3, "disagree": 0}, "on_each_pair's_order": {"agree": 3, "disagree": 0}}, "HSE06 against r²SCAN": {"on_each_member's_sign": {"agree": 3, "disagree": 0}, "on_each_pair's_order": {"agree": 3, "disagree": 0}, "mean_difference": -0.78, "mean_absolute_difference_as_percent_of_the_mean_size": 5.9, "mean_absolute_difference_in_changes_between_members_as_percent_of_their_mean_size": 4.3}, "PBEsol against r²SCAN": {"on_each_member's_sign": {"agree": 3, "disagree": 0}, "on_each_pair's_order": {"agree": 3, "disagree": 0}, "mean_difference": 0.427, "mean_absolute_difference_as_percent_of_the_mean_size": 5.2, "mean_absolute_difference_in_changes_between_members_as_percent_of_their_mean_size": 11.7}}}, {"quantity": "the fall in the conductivity, as a mean over directions, at 300 K with 1e20 defects per cm³, in per cent", "methods_and_checks": ["Each value is from VASP's force constants in that method, our T-matrix for one defect, and phono3py's Boltzmann equation, with our own sum over the three lowest branches. HSE06 and PBEsol take part of their force constants from r²SCAN, so the three aren't independent. Scattering by free carriers is left out, and for dopants that give them the measured added resistivity is typically four times r²SCAN's. For other impurities r²SCAN's is typically off by a factor of 1.6, either way. Both missed our pass mark of 1.5. Defects nearly always lower the conductivity, so the tally of signs says little here."], "members": [{"member": "β-Ga2O3", "note": "It's at 4i (0.3412, 0, 0.1853).", "r²SCAN": 29.3, "HSE06": 25.8, "PBEsol": 28.4}, {"member": "ordered InGaZnO4", "r²SCAN": 20.5, "HSE06": 19.3, "PBEsol": 19.1}, {"member": "GaN", "r²SCAN": 63.4, "HSE06": 61.5, "PBEsol": 63.0}], "agreement": {"margin": 1.0, "all methods": {"on_each_member's_sign": {"agree": 3, "disagree": 0}, "on_each_pair's_order": {"agree": 3, "disagree": 0}}, "HSE06 against r²SCAN": {"on_each_member's_sign": {"agree": 3, "disagree": 0}, "on_each_pair's_order": {"agree": 3, "disagree": 0}, "mean_difference": -2.2, "mean_absolute_difference_as_percent_of_the_mean_size": 5.8, "mean_absolute_difference_in_changes_between_members_as_percent_of_their_mean_size": 5.4}, "PBEsol against r²SCAN": {"on_each_member's_sign": {"agree": 3, "disagree": 0}, "on_each_pair's_order": {"agree": 3, "disagree": 0}, "mean_difference": -0.9, "mean_absolute_difference_as_percent_of_the_mean_size": 2.4, "mean_absolute_difference_in_changes_between_members_as_percent_of_their_mean_size": 2.3}}}, {"quantity": "the guest's mean stiffness against being moved alone, as a change in per cent from that of the atom that it replaces", "methods_and_checks": ["Each value is from VASP's force constants in that method, our T-matrix for one defect, and phono3py's Boltzmann equation, with our own sum over the three lowest branches. HSE06 and PBEsol take part of their force constants from r²SCAN, so the three aren't independent. Scattering by free carriers is left out, and for dopants that give them the measured added resistivity is typically four times r²SCAN's. For other impurities r²SCAN's is typically off by a factor of 1.6, either way. Both missed our pass mark of 1.5."], "members": [{"member": "β-Ga2O3", "note": "It's at 4i (0.3412, 0, 0.1853).", "r²SCAN": 27.0, "HSE06": 35.0, "PBEsol": 33.0}, {"member": "ordered InGaZnO4", "r²SCAN": 15.0, "HSE06": 25.0, "PBEsol": 21.0}, {"member": "GaN", "r²SCAN": -6.0, "HSE06": 0.0, "PBEsol": -5.0}], "agreement": {"margin": 2.0, "all methods": {"on_each_member's_sign": {"agree": 2, "disagree": 0, "too_close_to_tell": 1}, "on_each_pair's_order": {"agree": 3, "disagree": 0}}, "HSE06 against r²SCAN": {"on_each_member's_sign": {"agree": 2, "disagree": 0, "too_close_to_tell": 1}, "on_each_pair's_order": {"agree": 3, "disagree": 0}, "mean_difference": 8.0, "mean_absolute_difference_as_percent_of_the_mean_size": 50.0, "mean_absolute_difference_in_changes_between_members_as_percent_of_their_mean_size": 12.1}, "PBEsol against r²SCAN": {"on_each_member's_sign": {"agree": 3, "disagree": 0}, "on_each_pair's_order": {"agree": 3, "disagree": 0}, "mean_difference": 4.33, "mean_absolute_difference_as_percent_of_the_mean_size": 27.1, "mean_absolute_difference_in_changes_between_members_as_percent_of_their_mean_size": 15.2}}}]}